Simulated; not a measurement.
{"material": "amorphous Hf₀.₇Si₀.₃O₂ on GaN", "family": "amorphous insulators on GaN and silicon carbide", "design": {"channel": "GaN", "host": "Hf", "guest": "Si", "share": 0.3, "nitrogen": 0}, "what": "band alignment of amorphous Hf₀.₇Si₀.₃O₂ on GaN(0001)", "method": "The line-up is the mean of 10 stacks in r²SCAN, and the insulator's edges are the median of 6 vibrating cells in dielectric-dependent PBE0. All were quenched with the learned potential PET-MAD. The channel's edges are HSE06's, with spin–orbit coupling. The code is our DFT code, but for the channel's lattice and spin–orbit shift and the permittivity, which are VASP's. The interfaces are abrupt, with no interlayer. A stack has a gap if r²SCAN gives it over 0.3 eV at its one k-point. The others are averaged in, and the barriers are unsound if they are the majority. The optical permittivity is from r²SCAN in VASP.", "check_against_measurements": {"summary": "Barriers for holes were compared with 18 photoemission values from three groups, mostly of simple oxides on GaN. A change of insulator within one group's values was 0.63 eV off, against 1.03 eV for predicting no change, but among the metal oxides alone it was hardly better than predicting no change. Barriers for electrons failed the same check (1.6 eV off, no better than no change), and oxynitrides, the interface's own dipole and the other properties are unchecked.", "properties": {"barrier for holes": {"bar": "missed, with an error in a change of 0.63 eV, where 0.5 was allowed and predicting no change gives 1.03", "least_change_taken_as_resolved": "0.65 eV"}}, "failed": {"barrier for electrons": "an error in a change of 1.63 eV, against a bar of 0.50 and 1.60 for predicting no change"}}, "caveats": ["The hybrid's gaps of these glasses can miss those of real films by about 2 eV either way. Silica's is 9.9 eV against a measured 8.9 (Afanas'ev and Stesmans, 2000), and MgO's barriers on GaN are 2.3 eV for holes and 0.1 for electrons, against a measured 1.2 and 2.8 (Supardan and colleagues, 2019)."], "caution": "Some of these results are doubtful; see the notes after them.", "against_photoemission": "This very pair wasn't compared. In the check's HfO₂ on GaN, the barrier for holes is 0.31 eV above the median of 2 series of measurements (whose values span 1.3 eV). This design may miss by another amount.", "percent_of_stacks_with_a_gap": 100.0, "channel_gap_ev": 3.154, "values": {"electron_barrier_ev": 2.586, "hole_barrier_ev": 1.162, "insulator_gap_ev": 6.902, "density_g_cm3": 6.655, "optical_permittivity": 3.374}, "standard_errors_of_sampling": {"electron_barrier_ev": 0.15, "hole_barrier_ev": 0.126, "insulator_gap_ev": 0.099, "density_g_cm3": 0.084, "optical_permittivity": 0.043}, "definitions": "The barrier for holes is the channel's valence edge less the insulator's, and that for electrons is the insulator's conduction edge less the channel's. By our own rule, the glass's valence edge passes over one filled level for every 20 anions, which in oxides usually puts it 0.2 to 0.7 eV under the highest, and with nitrogen can put it further. Its conduction edge passes over up to as many empty levels that are spread over fewer than ten atoms.", "notes_on_the_results": {"known_limit": "Against 12 measured cases on GaN and SiC, ten of this method's conduction edges were within about 0.8 eV, as often high as low. MgO's was about 3 eV too low, and that of an oxide of Al and Ti 1.5 eV too high. So a change in the barrier for electrons between insulators was no better than predicting none. "}, "run_times": ["r²SCAN and HSE06 on the channel's crystal in our DFT code (4 atoms): 11 s on 16 vCPUs (Intel Xeon).", "melt, quench and vibrations of the glass with PET-MAD, 6 runs (102 atoms): 1,969 to 2,621 s each on 4 vCPUs (AMD EPYC).", "r²SCAN relaxation of the glass in our DFT code, 6 runs (102 atoms): 174 to 953 s each on 16 vCPUs (AMD EPYC, Intel Xeon).", "levels of the glass in our DFT code, once with HSE06 and twice with dielectric-dependent PBE0, 6 runs (102 atoms): 341 to 704 s each on 16 vCPUs (AMD EPYC, Intel Xeon).", "melt and quench of the insulator on the channel with PET-MAD, 10 runs (288 atoms): 689 to 1,713 s each on 16 vCPUs (AMD EPYC, Intel Xeon).", "r²SCAN relaxation of the stack in our DFT code, 10 runs (378 atoms): 384 to 1,219 s each on 16 vCPUs (AMD EPYC, Intel Xeon)."]}